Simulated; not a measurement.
{"formula": "C8H11NO3S2", "space_group": "P-1", "property": "electric field gradients and quadrupole couplings", "method": {"name": "r²SCAN+rVV10", "program": "dft", "known_error": "In our tests on 74 crystals, 83 quadrupole couplings of various elements lay typically 10% from the measured ones, and within 25% four times in five, though small ones can be far off."}, "notes": ["The gradients are for atoms at rest. Vzz is the tensor's principal value of largest size. A coupling is the size of eQVzz/h, for the isotope's tabulated quadrupole moment Q (Stone, IAEA, INDC(NDS)-0833, 2021). A site's number counts its element's sites in the structure's order.", "Our tests had no ²H, and no ¹⁴N in a molecule. Where water or a CH₃, NH₃ or NH₄ group turns, a measured coupling is an average, and can be far smaller.", "The remaining notes are on the crystal's structure and ground state.", "In a crystal of molecules, the gap in r²SCAN+rVV10 was typically 35 to 45% narrower than by G₀W₀ in our tests."], "caution": "Some of these results are doubtful; see the notes after them.", "values": {"sites": {"C1": {"Vzz_1e21_V_per_m2": -1.94, "asymmetry": 0.84}, "C2": {"Vzz_1e21_V_per_m2": -2.92, "asymmetry": 0.3}, "C3": {"Vzz_1e21_V_per_m2": 1.55, "asymmetry": 0.27}, "C4": {"Vzz_1e21_V_per_m2": 3.58, "asymmetry": 0.96}, "C5": {"Vzz_1e21_V_per_m2": 5.12, "asymmetry": 0.05}, "C6": {"Vzz_1e21_V_per_m2": 4.61, "asymmetry": 0.33}, "C7": {"Vzz_1e21_V_per_m2": -1.54, "asymmetry": 0.46}, "C8": {"Vzz_1e21_V_per_m2": 1.38, "asymmetry": 0.16}, "H1": {"Vzz_1e21_V_per_m2": 2.93, "asymmetry": 0.09, "isotope": "2H", "quadrupole_coupling_size_MHz": 0.202, "highest_NQR_line_MHz": 0.156}, "H2": {"Vzz_1e21_V_per_m2": 2.74, "asymmetry": 0.09, "isotope": "2H", "quadrupole_coupling_size_MHz": 0.189, "highest_NQR_line_MHz": 0.146}, "H3": {"Vzz_1e21_V_per_m2": 2.75, "asymmetry": 0.02, "isotope": "2H", "quadrupole_coupling_size_MHz": 0.19, "highest_NQR_line_MHz": 0.143}, "H4": {"Vzz_1e21_V_per_m2": 2.78, "asymmetry": 0.05, "isotope": "2H", "quadrupole_coupling_size_MHz": 0.192, "highest_NQR_line_MHz": 0.147}, "H5": {"Vzz_1e21_V_per_m2": 2.8, "asymmetry": 0.04, "isotope": "2H", "quadrupole_coupling_size_MHz": 0.194, "highest_NQR_line_MHz": 0.147}, "H6": {"Vzz_1e21_V_per_m2": 2.74, "asymmetry": 0.09, "isotope": "2H", "quadrupole_coupling_size_MHz": 0.189, "highest_NQR_line_MHz": 0.146}, "H7": {"Vzz_1e21_V_per_m2": 2.75, "asymmetry": 0.05, "isotope": "2H", "quadrupole_coupling_size_MHz": 0.19, "highest_NQR_line_MHz": 0.145}, "H8": {"Vzz_1e21_V_per_m2": 2.75, "asymmetry": 0.03, "isotope": "2H", "quadrupole_coupling_size_MHz": 0.19, "highest_NQR_line_MHz": 0.144}, "H9": {"Vzz_1e21_V_per_m2": 2.72, "asymmetry": 0.09, "isotope": "2H", "quadrupole_coupling_size_MHz": 0.188, "highest_NQR_line_MHz": 0.145}, "H10": {"Vzz_1e21_V_per_m2": 2.81, "asymmetry": 0.03, "isotope": "2H", "quadrupole_coupling_size_MHz": 0.195, "highest_NQR_line_MHz": 0.148}, "H11": {"Vzz_1e21_V_per_m2": 2.5, "asymmetry": 0.07, "isotope": "2H", "quadrupole_coupling_size_MHz": 0.173, "highest_NQR_line_MHz": 0.133}, "O1": {"Vzz_1e21_V_per_m2": -14.6, "asymmetry": 0.02, "isotope": "17O", "quadrupole_coupling_size_MHz": 9.04, "highest_NQR_line_MHz": 2.71}, "O2": {"Vzz_1e21_V_per_m2": 24.8, "asymmetry": 0.97, "isotope": "17O", "quadrupole_coupling_size_MHz": 15.3, "highest_NQR_line_MHz": 4.08}, "O3": {"Vzz_1e21_V_per_m2": 15.5, "asymmetry": 0.41, "isotope": "17O", "quadrupole_coupling_size_MHz": 9.59, "highest_NQR_line_MHz": 2.79}, "N": {"Vzz_1e21_V_per_m2": -9.85, "asymmetry": 0.9, "Vzz_axis": "at 86° to its shortest bond (to C)", "isotope": "14N", "quadrupole_coupling_size_MHz": 4.87, "highest_NQR_line_MHz": 4.75}, "S1": {"Vzz_1e21_V_per_m2": 17.5, "asymmetry": 0.7, "isotope": "33S", "quadrupole_coupling_size_MHz": 29.3, "highest_NQR_line_MHz": 15.8}, "S2": {"Vzz_1e21_V_per_m2": 21.5, "asymmetry": 0.65, "isotope": "33S", "quadrupole_coupling_size_MHz": 36.0, "highest_NQR_line_MHz": 19.2}}}, "structure": {"cell": {"a": 7.669, "b": 8.341, "c": 9.273, "alpha": 113.59, "beta": 92.4, "gamma": 110.22}, "sites": [["C", "2i", 0.0034, 0.4153, 0.1364], ["C", "2i", 0.0215, 0.7426, 0.9985], ["C", "2i", 0.1997, 0.8859, 0.1155], ["C", "2i", 0.1987, 0.1729, 0.6467], ["C", "2i", 0.2737, 0.2879, 0.455], ["C", "2i", 0.2759, 0.1071, 0.756], ["C", "2i", 0.3062, 0.3659, 0.1043], ["C", "2i", 0.3002, 0.9217, 0.6677], ["H", "2i", 0.1015, 0.5283, 0.8213], ["H", "2i", 0.1378, 0.1949, 0.3706], ["H", "2i", 0.1884, 0.8998, 0.2363], ["H", "2i", 0.1649, 0.8062, 0.5946], ["H", "2i", 0.2326, 0.0248, 0.117], ["H", "2i", 0.2699, 0.4235, 0.5355], ["H", "2i", 0.3156, 0.8423, 0.0792], ["H", "2i", 0.3577, 0.886, 0.755], ["H", "2i", 0.3882, 0.309, 0.3904], ["H", "2i", 0.3992, 0.938, 0.5886], ["H", "2i", 0.4126, 0.2211, 0.8292], ["O", "2i", 0.0554, 0.2035, 0.6494], ["O", "2i", 0.1507, 0.0739, 0.8631], ["O", "2i", 0.3166, 0.199, 0.549], ["N", "2i", 0.1507, 0.2382, 0.984], ["S", "2i", 0.2368, 0.5348, 0.2397], ["S", "2i", 0.4793, 0.6397, 0.8757]], "relaxed_in": "r²SCAN+rVV10", "starting_structure": "a measured one from the Crystallography Open Database"}, "ground_state": {"method": "r²SCAN+rVV10", "program": "dft", "energy_above_hull_meV_per_atom": 277, "magnetic_order": "none"}, "notes_on_the_results": {"notes": ["By Löwdin's projections, N's p orbital along the axis of Vzz holds 1.51 electrons, and the two across it 1.08 each on average. These counts move charge from anions to cations, so they compare only between sites with like neighbours, and to about 0.03 electron. In our tests such counts followed large changes of a gradient, but not always those of about 10%.", "Where the asymmetry is near 1, Vzz's sign and axis say little.", "The remaining notes are on the crystal's structure and ground state.", "Its volume ends 8% smaller than in the measured structure from which it began. The calculation leaves out thermal and zero-point expansion."]}, "run_times": {"this_property": ["r²SCAN+rVV10 single point with electric field gradients (50 atoms, 80 k-points): 18 s on 16 vCPUs (AMD EPYC).", "r²SCAN+rVV10 single point (50 atoms, 80 k-points): 26 s on 16 vCPUs (AMD EPYC).", "Together these used 12 vCPU-minutes."]}}